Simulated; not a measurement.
{"formula": "Rb3K2AgI6", "space_group": "C2/m", "property": "Bader charges", "method": {"name": "r²SCAN+rVV10, with Bader's analysis of the density", "program": "our DFT code", "known_error": "In our tests on over 100 crystals, our DFT code's and VASP's mean charges of an element differed by 0.01 e in the median, and by about 0.3 e at most, in perchlorates, where our DFT code's match a calculation with all the electrons."}, "notes": ["A Bader charge is not an oxidation state: in a salt it's usually smaller, and in an alloy it also counts how the atoms share the space.", "Our own script averages the atoms' charges, and gives any maximum of the density on a bond between two like atoms of a non-metal or metalloid to those atoms.", "The values leave out spin–orbit coupling.", "The remaining notes are on the crystal's structure and ground state.", "r²SCAN+rVV10 puts Cu's and Ag's filled d levels too high, so such a compound's gap is typically 1 to 2 eV too narrow, and can close.", "With spin–orbit coupling a gap in r²SCAN+rVV10 is usually too narrow, so it needn't be nearer the real one than the gap without."], "caution": "The crystal's structure or ground state is in some doubt; see the notes after the results.", "structure": {"cell": {"a": 8.528, "b": 14.721, "c": 8.594, "beta": 109.41}, "sites": [["Rb", "2a", 0, 0, 0], ["Rb", "4g", 0, 0.3246, 0], ["K", "4h", 0, 0.164, 0.5], ["Ag", "2d", 0, 0.5, 0.5], ["I", "4i", 0.2694, 0, 0.729], ["I", "8j", 0.2744, 0.1536, 0.2807]], "relaxed_in": "r²SCAN+rVV10", "starting_structure": "a calculated one from the Alexandria database"}, "values": {"mean_charges_e": {"Rb": 0.81, "K": 0.82, "Ag": 0.46, "I": -0.76}, "mean_basin_volumes_Å3": {"Rb": 30.4, "K": 22.5, "Ag": 23.2, "I": 57.6}}, "ground_state": {"method": "r²SCAN+rVV10", "program": "our DFT code", "energy_above_hull_meV_per_atom": 49, "magnetic_order": "none"}, "notes_on_the_results": {"notes": ["The remaining notes are on the crystal's structure and ground state.", "The crystal's relaxation moved far from the starting structure."]}, "run_times": {"this_property": ["Our DFT code, r²SCAN+rVV10 single point with Bader charges (12 atoms, 84 k-points): 9 s on 16 vCPUs (AMD EPYC)."]}}